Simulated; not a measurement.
{"formula": "Y3Pt2ZnIn3", "space_group": "P-62m", "property": "optical response and colour of a metal", "method": {"name": "r²SCAN", "program": "dft", "known_error": "In our tests on 21 metals, its reflectance near 633 nm missed the measured one by 4 percentage points in the median, but by 19 to 28 in copper, TiN and AuAl₂, and in an earlier test by 38 in VN."}, "notes": ["The spectrum is that of independent particles, without local fields or spin–orbit coupling. The free electrons' damping isn't calculated, but taken as 0.1 eV. The transitions between bands are smeared by 0.1 eV, and their lifetimes, which would smooth peaks and dips, are left out.", "A reflectance is a flat surface's at normal incidence, and the colour is that of its mirror reflection in daylight. They and ε are means over polarisations. The film is free-standing and has that mean ε, and the sunlight is AM1.5G. The sphere is far smaller than the wavelength, and a value for a range is a mean over photon energy. The dip is the lowest clear local minimum from 390 to 750 nm, and its place is only rough.", "The lowest plasmon is taken as the first energy at which ε₁ rises through zero with an ε₂ under 2, or under 5 if that zero is sharp. The strongest peak of energy loss can lie far higher. Over 8 eV ε₁ often grazes zero, so the plasmon can be many eV wide, and another zero could have counted. Its energy hasn't been tested against measurement."], "values": {"unscreened_plasma_energy_of_free_electrons_eV": 3.93, "least_unscreened_plasma_energy_over_polarisations_eV": 2.78, "polarisation_of_plasmon_and_onset": "along c", "lowest_plasmon_eV": 12.74, "interband_onset_eV": null, "reflectance_percent": {"450 nm": 48, "550 nm": 53, "633 nm": 62, "650 nm": 63}, "permittivity_at_633_nm": {"ε1": -6.2, "ε2": 21}, "dip_in_reflectance": {"wavelength_nm": 420, "reflectance_percent": 46}, "interband_ε2": {"0.5 eV": 28, "0.75 eV": 26, "1 eV": 42, "1.25 eV": 38, "1.5 eV": 29, "2 eV": 20, "3 eV": 14, "5 eV": 6.7}, "plasmonic_quality_−ε1/ε2_at_633_nm": 0.3, "colour_CIELAB": {"L*": 79, "a*": 2, "b*": 6, "C*": 6}, "sunlight_absorbed_by_an_opaque_piece_percent": 41, "daylight_through_a_10_nm_film_percent": 25, "width_of_hyperbolic_range_eV": 0.0, "absorption_of_a_small_sphere_in_water_um2_per_um3": {"400 to 700 nm": 16, "700 to 1350 nm": 4.0}, "mean_interband_ε2_from_800_to_2500_nm": 33}, "structure": {"cell": {"a": 7.713, "c": 3.79}, "sites": [["Y", "3f", 0.4086, 0, 0], ["Pt", "2d", "1/3", "2/3", 0.5], ["Zn", "1a", 0, 0, 0], ["In", "3g", 0.739, 0, 0.5]], "relaxed_in": "r²SCAN", "starting_structure": "a guess, made by putting other elements into another crystal's structure, and relaxing or resizing it with learned potentials"}, "ground_state": {"method": "r²SCAN", "program": "dft", "energy_above_hull_meV_per_atom": 1, "magnetic_order": "none"}, "notes_on_the_results": {"notes": ["The free electrons' plasma energy is 3.93 eV (2.8 across c and 5.6 along c). The plasmon is given for light polarised along c, where the crystal conducts best. With the transitions between bands, the lowest plasmon lies at 12.74 eV, where that polarisation's ε₁ rises through zero and ε₂, with the free electrons' part, is 0.78.", "Up to 8 eV, the mean ε₂ of the transitions between bands has a local peak of 42 at 1.0 eV. For light polarised along c, the ε₂ of the transitions between bands is already over 1 at 0.3 eV, the lowest energy that is looked at, so no onset is given. A clear window, in which it stays under 1 just above the plasmon, is looked for only where the plasmon lies under 5 eV.", "The absorption of a small sphere of it in water has no strong, clear peak between 0.5 and 5 eV, but rises to 79 μm² per μm³ by 5 eV. The sphere's plasmon needs ε₁ near −3.5 and a small ε₂.", "From 0.41 eV to 1.75 eV, ε₁ is negative for one polarisation and positive for another, and that is the widest of several such stretches. But to count as hyperbolic it has to be larger in size than ε₂ in both, and no such range is 0.05 eV wide. Within that stretch it comes nearest at 0.72 eV, where ε is 20 + 30i across c and −17 + 24i along c."]}, "run_times": {"this_property": ["r²SCAN single point with independent-particle optics (9 atoms, 432 k-points, 143 bands, k·p interpolation between the k-points): 1.9 min on 4 vCPUs (AMD EPYC)."]}}